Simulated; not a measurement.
{"property": "binding of a point defect to a dislocation", "host": "BAs", "host_structure": "zinc-blende", "dislocation": "30° Shockley partial", "burgers_vector": "1/6⟨112⟩, 1.95 Å long", "line": "⟨110⟩", "glide_plane": "{111}", "core": "As core", "form": "glide set, with its core atoms paired along the line", "defect": "Au in place of B", "series": ["Substitutes for B, and its vacancy, at the 30° Shockley partial (As core) in BAs, by defect", "Au in place of B at the dislocations of BAs, by dislocation"], "definition": "The defect's energy in the perfect crystal less that at its best place found at the core, each over the same cell without it, so that a positive value means attraction. The defect is defined by the atoms added and removed, and may take any shape. The main value has the Fermi level at the middle of each method's own gap, and on each side the charge that HSE06 makes stable there, among those found. The cores' own bands keep their filling.", "cell": "A periodic cell of 576 atoms, 13.5 Å long along the line, has two straight dislocations of opposite sign, joined by a ribbon of intrinsic stacking fault. Each lies 16 Å from the nearest other, and the cell was strained to cancel its mean stress, except along the line. The two cores are chemically unlike, and can carry opposite charges, which shifts each one's electrostatic potential. One dislocation takes the defect.", "method": "Plane-wave PAW DFT in our DFT code, at 0 K, with no vibrations or spin–orbit coupling. Every run has a cutoff of 330 eV (the middle of its fade, and below the program's default for many elements), with our DFT code's larger frozen core for As, and Gaussian smearing of 0.01 eV. r²SCAN relaxed the structures, at its own lattice. The values in HSE06 and a dielectric-dependent r²SCAN hybrid (10.7% exact exchange, which is 1/ε∞ in r²SCAN) are single points on those. Each supercell's energy follows our DFT code's search for lower electronic states, magnetic ones included. The reference is a perfect supercell of 576 atoms with the same length along the line. Forces are under 0.02 eV/Å, at the k-point (¼, ¼, ¼). Charged cells have Kumagai and Oba's correction, with r²SCAN's static permittivity (a mean of 9.4), and the two cells are aligned by the potential at the atoms farthest from the cores. A charge counts only where our own test finds its carriers bound to the defect, and not spread through the cell or along a core. A carrier that only a hybrid's own relaxation would trap is missed.", "search": "At the core the learned potential PET-MAD made 68 relaxations, from unlike sites and from random leaps. At each charge of the main search another learned potential relaxed 48 starts. DFT relaxed 22 structures: the lowest of those and some sites picked for their strain or bonding, and at other charges its own lowest and some with a bond opened. The perfect crystal was searched likewise, with 9 in DFT.", "known_errors": "This kind of calculation missed its small check against measurements. In Si, r²SCAN binds neutral O 44% and neutral B 90% more strongly than measured, and neutral Au 53% more weakly, though measurements average over sites. A weaker check of sites, mostly against images of nitride alloys, passed with 9 of 10: in eight cases in GaN, AlN and diamond (four from one experiment) r²SCAN puts the solute on the observed side of the core, as its size alone would, and in GaN it picks the dislocation that gathers more Al, but not the one that gathers more Mg. Binding energies in other hosts, and the charge levels, are unchecked. In 15 repeats, a cell with 1.8 times the atoms changed r²SCAN's binding by 0.025 eV (3%) on average, and by up to 0.08 eV (20%) for a charged dopant in GaAs. In 5, a longer line changed it by 0.016 eV (1%) on average. In 29 random cases, two searches from different seeds, one twice as wide and neither with exchanges of atoms, gave main values within 0.05 eV in 25. For a vacancy and an interstitial in SiC they differed by 0.6 and 0.7 eV (19 and 66%). In 6 cases the energy at some charge differed by over 0.1 eV, so the other charges and the levels are less sure. On 67 bindings in 14 semiconductors, r²SCAN in VASP differed by 0.024 eV (2%) on average, and at most by 0.18 eV (43%), for Cu in InP. That leaves out five in which VASP ended in another spin state, and those in which it gave no value. In 58 tests of r²SCAN, PBEsol and RPBE on small cells, these settings gave forces within 0.5% of those at 600 eV with the default cores.", "doubts": ["A charged defect's binding here includes the electrostatic potential of a charged line, which depends on the distance to the other core, and in a real crystal on its screening.", "Some of these results are doubtful; see the notes after them."], "charge": {"at_the_core": -1, "in_the_perfect_crystal": -1}, "binding_energy_eV": {"r²SCAN": 2.0, "HSE06": 2.03, "dielectric-dependent r²SCAN hybrid": 2.04}, "agreement": "All find attraction. They span 0.04 eV, or 2% of their mean size.", "by_charge": {"+2": {"r²SCAN at the core": "leaves holes in a band", "r²SCAN in the perfect crystal": "4 As at 2.36–2.40 Å, 0.0 μB, and metastable, as freeing carriers to a band gains 0.13 eV"}, "+1": {"r²SCAN at the core": "not calculated", "r²SCAN in the perfect crystal": "4 As at 2.35–2.40 Å, 1.0 μB"}, "0": {"r²SCAN at the core": "4 As at 2.35–2.42 Å, 0.0 μB", "r²SCAN in the perfect crystal": "4 As at 2.36–2.37 Å, 0.0 μB", "binding_eV": {"r²SCAN": 2.14, "HSE06": 2.24}}, "−1": {"r²SCAN at the core": "4 As at 2.34–2.44 Å, 1.0 μB", "r²SCAN in the perfect crystal": "4 As at 2.35–2.39 Å, 1.0 μB", "binding_eV": {"r²SCAN": 2.0, "HSE06": 2.03}}, "−2": {"r²SCAN at the core": "5 As at 2.32–2.73 Å, 0.0 μB", "r²SCAN in the perfect crystal": "4 As at 2.35 Å, 0.0 μB", "binding_eV": {"r²SCAN": 2.46, "HSE06": 2.4}}}, "charge_levels": {"about": "Transitions between the charges that count, in eV above the perfect crystal's valence edge, so with no shallow, hydrogen-like ones. HSE06 has only the charges that r²SCAN makes stable, or nearly so, in or near its gap, at the core or in the crystal. The core's are given only within the window in which the clean core stays neutral, as judged by the clean array's bands and by opening a bond to trap two carriers.", "r²SCAN": {"crystal's_gap": 1.4, "in_the_perfect_crystal": {"+1/0": 0.11, "0/−1": 0.53, "−1/−2": 1.12}, "window": [0.11, 0.7], "at_the_core": {"0/−2": 0.67}, "binding_eV_with_the_Fermi_level_at_the_window's_ends": [2.14, 2.04]}, "HSE06": {"crystal's_gap": 1.84, "in_the_perfect_crystal": {"+1/0": 0.21, "0/−1": 0.7, "−1/−2": 1.36}, "window": [0.12, 1.16], "at_the_core": {"0/−1": 0.91, "−1/−2": 0.99}, "binding_eV_with_the_Fermi_level_at_the_window's_ends": [2.15, 2.2]}}, "by_place": {"about": "r²SCAN's binding at each unlike place that it relaxed, with the charge 0 there and in the perfect crystal.", "columns": ["x from the core's middle (Å)", "y", "the clean site's volume (% over the crystal's)", "nearest atoms", "binding (eV)"], "rows": [[-1.8, 0.1, 6.4, "4 As at 2.35–2.42 Å", 2.14], [1.6, 0.0, 6.2, "4 As at 2.35–2.41 Å", 1.99], [0.3, 2.7, 6.0, "4 As at 2.39–2.44 Å", 1.83], [0.3, 2.6, 6.9, "4 As at 2.38–2.45 Å", 1.81], [-6.9, -8.3, 0.0, "4 As at 2.36–2.37 Å", 0.1, "between the dislocations"], [0.9, -5.7, -3.1, "4 As at 2.33–2.37 Å", -0.34]]}, "structures_in_r²SCAN": {"about": "Of the main states. Atoms are given in Å from the guest, with z along the line, and at the core y normal to {111}. The crystal's nearest neighbours are 2.07 Å apart. A Löwdin charge depends on its basis, and suits only a comparison of the two places.", "clean_core": {"period_ang": 6.77, "in_6.77_ang_of_line": {"rings_of_3_4_5_or_7_atoms": {"5": 3}, "atoms_without_their_four_usual_neighbours": {"As bonded to 1 As and 3 B": 2}}, "shortest_and_longest_bonds_ang": {"B–As": [2.01, 2.19], "As–As": [2.6, 2.6]}, "least_and_greatest_bond_angle_deg": [93, 125]}, "at_the_core": {"ang_from_the_core's_middle": 1.7, "side": "level with its middle", "clean_site's_Voronoi_volume_percent_over_the_crystal's": 6.4, "clean_site's_neighbours": {"As": 4}, "electron's_potential_energy_at_the_clean_site_over_the_far_atoms'_eV": -0.56, "nearest_atoms": "4 As at 2.34–2.44 Å", "ang_off_its_site": 0.13, "host_atoms_that_moved_over_0.3_bonds": 0, "Lowdin_charge_e": 0.7, "moment_added_to_the_cell_muB": 1.0, "guest's_Hirshfeld_moment_muB": 0.19, "charge_correction_eV": 0.1, "atoms": ["Au 0.00 0.00 0.00", "As 1.88 -0.96 -1.00", "As -1.29 -0.76 1.82", "As 0.24 2.32 0.41", "As -1.23 -0.87 -1.91", "B -0.82 2.78 -1.37", "B -0.24 0.00 3.41", "B -1.25 -2.82 1.49", "B 1.70 -2.93 -0.52", "B -0.16 -0.06 -3.46", "B -3.06 -0.02 -1.70", "As -0.28 -3.51 -0.29", "B -3.13 0.01 1.75", "B -0.85 2.86 2.02", "B 2.24 2.80 0.60", "As 0.13 2.02 -3.07", "B 3.61 -0.03 -0.78"]}, "in_the_perfect_crystal": {"nearest_atoms": "4 As at 2.35–2.39 Å", "ang_off_its_site": 0.1, "host_atoms_that_moved_over_0.3_bonds": 0, "Lowdin_charge_e": 0.7, "moment_added_to_the_cell_muB": 1.0, "guest's_Hirshfeld_moment_muB": 0.22, "charge_correction_eV": 0.1, "atoms": ["Au 0.00 0.00 0.00", "As -2.19 -0.85 -0.10", "As 0.07 2.35 -0.11", "As 1.21 -0.86 1.82", "As 1.16 -0.82 -1.93", "B 0.08 -0.06 3.34", "B -0.93 2.79 1.63", "B -2.94 -0.06 1.63", "B 0.06 -0.04 -3.47", "B -2.97 -0.05 -1.80", "B -0.94 2.82 -1.80", "B 2.05 2.82 -0.07", "B -1.97 -2.87 -0.07", "B 3.07 -0.06 1.68", "B 1.08 -2.87 1.68", "B 1.05 -2.84 -1.78", "B 3.03 -0.04 -1.78"]}}, "notes_on_the_results": {"doubts": ["In r²SCAN the clean cell would itself take up charge at that Fermi level, so the neutral line isn't the true reference there."]}, "run_times": ["r²SCAN relaxation of the host alone in the dipole's cell, with a search for lower electronic states, in our DFT code (576 atoms): 33 s on one H100.", "a search of a defect's sites and shapes, with the learned potential PET-MAD, 2 runs (576 atoms): 195 to 396 s each on 16 vCPUs (AMD EPYC, Intel Xeon).", "r²SCAN relaxation of the defect in the dipole's cell, with a search for lower electronic states, in our DFT code, 22 runs (576 atoms): 27 to 56 s each on one H100.", "relaxations with a learned potential, and not DFT, 9 runs (576 atoms): 4 to 9 s each on one shared H100.", "r²SCAN relaxation of the host after the guest has left, in the dipole's cell, with a search for lower electronic states, in our DFT code, 3 runs (576 atoms): 23 to 26 s each on one H100.", "HSE06 single point of the defect in the dipole's cell, with a search for lower electronic states, in our DFT code, 3 runs (576 atoms): 39 to 49 s each on one H100.", "HSE06 single point of the host alone in the dipole's cell, with a search for lower electronic states, in our DFT code (576 atoms): 39 s on one H100.", "r²SCAN relaxation of carriers that the clean core traps, in the dipole's cell, with a search for lower electronic states, in our DFT code, 2 runs (576 atoms): 25 to 28 s each on one H100.", "HSE06 single point of carriers that the clean core traps, in the dipole's cell, with a search for lower electronic states, in our DFT code (576 atoms): 38 s on one H100.", "dielectric-dependent r²SCAN hybrid single point of the defect in the dipole's cell, with a search for lower electronic states, in our DFT code (576 atoms): 54 s on one H100.", "dielectric-dependent r²SCAN hybrid single point of the host alone in the dipole's cell, with a search for lower electronic states, in our DFT code (576 atoms): 48 s on one H100.", "r²SCAN relaxation of the host alone in the perfect supercell, with a search for lower electronic states, in our DFT code (576 atoms): 20 s on one H100.", "r²SCAN relaxation of the defect in the perfect supercell, with a search for lower electronic states, in our DFT code, 9 runs (576 atoms): 27 to 77 s each on one H100.", "HSE06 single point of the defect in the perfect supercell, with a search for lower electronic states, in our DFT code, 5 runs (576 atoms): 40 to 103 s each on one H100.", "HSE06 single point of the host alone in the perfect supercell, with a search for lower electronic states, in our DFT code (576 atoms): 38 s on one H100.", "dielectric-dependent r²SCAN hybrid single point of the defect in the perfect supercell, with a search for lower electronic states, in our DFT code (576 atoms): 65 s on one H100.", "dielectric-dependent r²SCAN hybrid single point of the host alone in the perfect supercell, with a search for lower electronic states, in our DFT code (576 atoms): 47 s on one H100."]}